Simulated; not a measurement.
{"formula": "FePO4", "space_group": "Pna2_1", "property": "relaxed structure and formation energy", "method": {"name": "r²SCAN+U (U = 2.5 eV on Fe)", "program": "dft", "known_error": "On oxides and halides with a U in our tests, it missed measured formation enthalpies by 0.03 eV per atom and volumes by 1% on average. Its competing phases and elements may have used any of our builds. Put on one zero, their energies agreed within 0.13 meV per atom in nine of ten, but about one magnetic run in fifty ended in another state."}, "notes": ["A learned potential took the relaxation's first steps, and DFT finished it. No distortion of lower symmetry was looked for, except any that an order of spins or orbitals brings, so the crystal may be unstable against one.", "The hull is built from a list of measured and predicted phases of these elements, in the same method. Most of those were relaxed by a learned potential and then loosely by DFT, which in a few left the potential's cell as it was.", "The energies of the metals with a U, and of O₂, F₂ and Cl₂, each have a shift that is fitted to measured formation enthalpies.", "A label such as O1 counts that element's sites, in the structure's order.", "The formation energy is relative to Fe's fitted energy, black P (measured enthalpies usually start from red P or else from white P, which lies higher) and O₂'s fitted energy.", "In our tests on oxides, the gap in r²SCAN with a U missed measured ones by 0.5 eV on average, and was about as often too wide as too narrow.", "r²SCAN+U can choose the wrong magnetic order, or give one to a crystal that really has none."], "caution": "Some of these results are doubtful; see the notes after them.", "values": {"formation_energy_eV_per_atom": -2.17, "energy_above_hull_meV_per_atom": 27, "band_gap_eV": 3.19, "gap_is_direct": true, "least_direct_gap_eV": 3.19, "density_g_per_cm3": 2.64, "volume_Å3_per_atom": 15.78, "magnetic_order": "antiferromagnetic", "kind_of_order_is_decided_in_this_method": true, "net_moment_μB_per_formula_unit": 0.0, "dimensions_of_bonding": 3, "is_polar": true, "nearest_neighbours_Å": {"P–O": 1.53, "Fe–O": 1.86}, "neighbours": {"Fe": "4 O (1 at 1.86 and 3 at 1.87 Å) [FeO₄ tetrahedron, angles 106 to 112°]", "P": "4 O (2 at 1.53 and 2 at 1.54 Å)", "O1": "1 P at 1.53 Å and 1 Fe at 1.87 Å (P–O–Fe 139°)", "O2": "1 P at 1.54 Å and 1 Fe at 1.86 Å (P–O–Fe 138°)", "O3": "1 P at 1.53 Å and 1 Fe at 1.87 Å (P–O–Fe 139°)", "O4": "1 P at 1.54 Å and 1 Fe at 1.87 Å (P–O–Fe 135°)"}, "lowest_mixture_of_other_formulas": [{"formula": "Fe4(P2O7)3", "space_group": "P2_1/c", "share_of_atoms": 0.646, "formation_energy_eV_per_atom": -2.243, "structure_is_from": "the Materials Project"}, {"formula": "Fe4O3(PO4)2", "space_group": "P-1", "share_of_atoms": 0.354, "formation_energy_eV_per_atom": -2.043, "structure_is_by_analogy": true}], "energy_above_that_mixture_meV_per_atom": 2}, "measured": ["Measured on FePO4 (α, P3121): density 3.05 g/cm³ (298 K, average of five determinations, crystal structure).", "Measured on FePO4 (α, P3121): density 3.05 g/cm³.", "Measured on FePO4 (α, trigonal, P3121): density 3.05 g/cm³ (298 K, average of several determinations, X-ray crystal structure).", "Measured on FePO4 (heterosite, Pnma): formation enthalpy -299.6 kcal/mol.", "Measured on FePO4 (heterosite, Pnma): formation enthalpy -299.6 kcal/mol, or -2.165 eV/atom.", "Measured on FePO4 (phase not stated): formation enthalpy -1297 kJ/mol.", "Measured on FePO4 (P3121): volume 13.94 Å³/atom (diffraction).", "Measured on FePO4 (P3121): volume 13.73 Å³/atom (diffraction)."], "structure": {"cell": {"a": 10.32, "b": 5.142, "c": 7.138}, "sites": [["Fe", "4a", 0.1534, 0.188, 0], ["P", "4a", 0.0947, 0.686, 0.2493], ["O", "4a", 0.0477, 0.2571, 0.7935], ["O", "4a", 0.1118, 0.3956, 0.2054], ["O", "4a", 0.1365, 0.8421, 0.0764], ["O", "4a", 0.177, 0.7568, 0.4211]], "relaxed_in": "r²SCAN+U (U = 2.5 eV on Fe)", "before_relaxation": {"source": "a calculated one from the Alexandria database", "space_group": "Pna2_1", "cell": {"a": 10.582, "b": 5.279, "c": 7.374}, "sites": [["Fe", "4a", 0.1486, 0.1983, 0], ["P", "4a", 0.1, 0.6969, 0.2496], ["O", "4a", 0.0387, 0.2534, 0.8038], ["O", "4a", 0.116, 0.4155, 0.1962], ["O", "4a", 0.1345, 0.863, 0.0844], ["O", "4a", 0.1861, 0.757, 0.4134]]}}, "notes_on_the_results": {"notes": ["Through its 4 O, Fe shares corners with 4 P. Through its 4 O, P shares corners with 4 Fe.", "The crystal lies 27 meV per atom above another structure of this formula, one from the Materials Project in space group P-1. That structure has a formation energy of −2.197 eV per atom and 13.0 Å³ per atom, and is listed with 12 atoms in its primitive cell. On its own mesh of k-points, that structure's gap is 2.9 eV in r²SCAN+U (a full calculation may find another magnetic order, and a gap that differs by about 1 eV).", "Another structure of this formula, a measured one (COD 1518115) in space group P3_121, lies 10 meV per atom below the crystal.", "Occupations of the d shells' natural orbitals, out of 1 for each spin, with U = 2.5 eV on Fe: Fe, majority 0.99 × 5 and minority 0.20, 0.19, 0.17, 0.13, 0.09.", "The band gap is direct, at the zone-boundary point k = (0, 0.5, 0). The valence bands are as high at a point near k = (0.19, 0.5, 0.21), to within 0.01 eV. Here k is in the reciprocal axes of the conventional cell."]}, "run_times": {"relaxation_and_ground_state": ["The learned potential PET-OMat, first guess at the structure, which DFT may not use (24 atoms): 13 s on 4 vCPUs (AMD EPYC).", "r²SCAN+U single point, 10 runs (24 atoms): from 14 s (16 k-points, light settings) to 35 s (36 k-points, spin-polarised) on 4 vCPUs (Intel Xeon), summing to 3.9 min.", "r²SCAN+U single point, 10 runs (spin-polarised): from 7 s (24 atoms, 16 k-points, light settings) to 34 s (24 atoms, 108 k-points) on 16 vCPUs, summing to 2.8 min.", "r²SCAN+U relaxation (24 atoms, 36 k-points, spin-polarised, 8 steps): 29 s on 16 vCPUs (Intel Xeon).", "r²SCAN+U single point with band energies, 3 runs (24 atoms, 108 k-points, spin-polarised): from 25 s (bands at 20 k-points) to 86 s (bands at 74 k-points) on 16 vCPUs, summing to 2.4 min.", "Together these used 1.8 vCPU-hours."]}}